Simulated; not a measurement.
{"formula": "Cu2SiSe3", "space_group": "Cc", "property": "Raman spectrum", "method": {"name": "harmonic modes at Γ, from force constants, Born charges and Raman tensors by perturbation theory in r²SCAN, with Placzek's formula for a powder's areas at 532 nm and 300 K, off resonance", "program": "The DFT code, with our own scripts for the modes, their symmetries and their areas", "known_error": "In our tests on 40 insulators, half of 110 measured Raman lines were met within 1.4%, and nine in ten within 7%."}, "notes": ["Strongest means of largest area. Widths aren't calculated, and a narrow line may stand taller.", "Only a few kinds of bond are examined in naming a mode's motion, so it may also stretch others.", "The remaining notes are on the crystal's structure and ground state.", "r²SCAN puts Cu's and Ag's filled d levels too high, so such a compound's gap is typically 0.6 to 1.1 eV too narrow, and can close."], "caution": "Some of these results are doubtful; see the notes after them.", "values": {"lines_allowed_by_symmetry": 33, "strongest_line_cm-1": null, "strongest_line_percent_of_area": null, "strongest_line_efficiency_1e-9_per_cm_per_sr": null, "total_efficiency_1e-9_per_cm_per_sr": null, "lines": [{"frequency_cm-1": 53, "symmetry": "A″", "area_percent_of_strongest": null, "kinetic_energy_and_motion": "Cu 57%, Se 41%"}, {"frequency_cm-1": 54, "symmetry": "A′", "area_percent_of_strongest": null, "kinetic_energy_and_motion": "Cu 57%, Se 42%"}, {"frequency_cm-1": 56, "symmetry": "A′", "area_percent_of_strongest": null, "kinetic_energy_and_motion": "Cu 53%, Se 44%"}, {"frequency_cm-1": 65, "symmetry": "A″", "area_percent_of_strongest": null, "kinetic_energy_and_motion": "Cu 57%, Se 42%"}, {"frequency_cm-1": 78, "symmetry": "A″", "area_percent_of_strongest": null, "kinetic_energy_and_motion": "Cu 67%, Se 29%"}, {"frequency_cm-1": 80, "symmetry": "A′", "area_percent_of_strongest": null, "kinetic_energy_and_motion": "Cu 57%, Se 38%"}, {"frequency_cm-1": 91, "symmetry": "A′", "area_percent_of_strongest": null, "kinetic_energy_and_motion": "Cu 58%, Se 35%"}, {"frequency_cm-1": 98, "symmetry": "A″", "area_percent_of_strongest": null, "kinetic_energy_and_motion": "Cu 57%, Se 36%"}, {"frequency_cm-1": 102, "symmetry": "A″", "area_percent_of_strongest": null, "kinetic_energy_and_motion": "Se 46%, Cu 44%"}, {"frequency_cm-1": 116, "symmetry": "A′", "area_percent_of_strongest": null, "kinetic_energy_and_motion": "Se 50%, Cu 35%"}, {"frequency_cm-1": 137, "symmetry": "A′", "area_percent_of_strongest": null, "kinetic_energy_and_motion": "Cu 66%, Se 30%; stretches Cu–Se"}, {"frequency_cm-1": 147, "symmetry": "A″", "area_percent_of_strongest": null, "kinetic_energy_and_motion": "Cu 63%, Se 34%; stretches Cu–Se"}, {"frequency_cm-1": 151, "symmetry": "A″", "area_percent_of_strongest": null, "kinetic_energy_and_motion": "Cu 59%, Se 38%; stretches Cu–Se"}, {"frequency_cm-1": 159, "symmetry": "A′", "area_percent_of_strongest": null, "kinetic_energy_and_motion": "Cu 48%, Se 46%; stretches Cu–Se"}, {"frequency_cm-1": 162, "symmetry": "A″", "area_percent_of_strongest": null, "kinetic_energy_and_motion": "Se 70%, Cu 27%; stretches Cu–Se"}, {"frequency_cm-1": 168, "symmetry": "A′", "area_percent_of_strongest": null, "kinetic_energy_and_motion": "Se 84%, Cu 15%; stretches Cu–Se"}, {"frequency_cm-1": 174, "symmetry": "A″", "area_percent_of_strongest": null, "kinetic_energy_and_motion": "Se 71%, Cu 27%; stretches Cu–Se"}, {"frequency_cm-1": 187, "symmetry": "A″", "area_percent_of_strongest": null, "kinetic_energy_and_motion": "Se 74%, Cu 25%; stretches Cu–Se"}, {"frequency_cm-1": 188, "symmetry": "A′", "area_percent_of_strongest": null, "kinetic_energy_and_motion": "Se 71%, Cu 28%; stretches Cu–Se"}, {"frequency_cm-1": 195, "symmetry": "A′", "area_percent_of_strongest": null, "kinetic_energy_and_motion": "Se 59%, Cu 40%; stretches Cu–Se"}, {"frequency_cm-1": 198, "symmetry": "A′", "area_percent_of_strongest": null, "kinetic_energy_and_motion": "Se 70%, Cu 29%; stretches Cu–Se"}, {"frequency_cm-1": 200, "symmetry": "A″", "area_percent_of_strongest": null, "kinetic_energy_and_motion": "Se 86%; stretches Cu–Se"}, {"frequency_cm-1": 205, "symmetry": "A″", "area_percent_of_strongest": null, "kinetic_energy_and_motion": "Se 86%"}, {"frequency_cm-1": 206, "symmetry": "A′", "area_percent_of_strongest": null, "kinetic_energy_and_motion": "Se 85%; stretches Cu–Se"}, {"frequency_cm-1": 209, "symmetry": "A″", "area_percent_of_strongest": null, "kinetic_energy_and_motion": "Se 65%, Cu 35%; stretches Cu–Se"}, {"frequency_cm-1": 212, "symmetry": "A″", "area_percent_of_strongest": null, "kinetic_energy_and_motion": "Se 75%, Cu 24%; stretches Cu–Se"}, {"frequency_cm-1": 214, "symmetry": "A′", "area_percent_of_strongest": null, "kinetic_energy_and_motion": "Se 66%, Cu 33%; stretches Cu–Se"}, {"frequency_cm-1": 289, "symmetry": "A′", "area_percent_of_strongest": null, "kinetic_energy_and_motion": "Si 76%, Se 24%; stretches Si–Se"}, {"frequency_cm-1": 345, "symmetry": "A″", "area_percent_of_strongest": null, "kinetic_energy_and_motion": "Si 87%; stretches Si–Se"}, {"frequency_cm-1": 367, "symmetry": "A″", "area_percent_of_strongest": null, "kinetic_energy_and_motion": "Si 82%, Se 18%; stretches Si–Se"}, {"frequency_cm-1": 387, "symmetry": "A′", "area_percent_of_strongest": null, "kinetic_energy_and_motion": "Si 83%, Se 17%; stretches Si–Se"}, {"frequency_cm-1": 429, "symmetry": "A″", "area_percent_of_strongest": null, "kinetic_energy_and_motion": "Si 83%, Se 17%; stretches Si–Se"}, {"frequency_cm-1": 429, "symmetry": "A′", "area_percent_of_strongest": null, "kinetic_energy_and_motion": "Si 83%, Se 17%; stretches Si–Se"}], "optical_modes_by_where_symmetry_allows_them": {"Raman and infrared": "16A′ + 17A″"}, "mean_electronic_permittivity": 10.3}, "structure": {"cell": {"a": 6.676, "b": 11.727, "c": 6.681, "beta": 108.48}, "sites": [["Cu", "4a", 0, 0.0867, 0], ["Cu", "4a", 0.0088, 0.2548, 0.5013], ["Si", "4a", 0.0262, 0.4151, 0.0227], ["Se", "4a", 0.3828, 0.4152, 0.1217], ["Se", "4a", 0.3876, 0.0786, 0.143], ["Se", "4a", 0.3875, 0.2418, 0.6251]], "relaxed_in": "r²SCAN", "starting_structure": "a calculated one from the Materials Project"}, "ground_state": {"method": "r²SCAN", "program": "dft", "energy_above_hull_meV_per_atom": 19, "magnetic_order": "none"}, "notes_on_the_results": {"notes": ["In r²SCAN the least direct gap is only 0.68 eV, under our limit of 0.7 eV, below which a response of third order depends strongly on the gap, and may not be converged. So the lines' areas are unsettled, and nothing that rests on them counts as a value.", "By the unsettled areas, the line of largest area, at 206 cm⁻¹ and of symmetry A′, has an efficiency of 9636 × 10⁻⁹ per cm and steradian, and 15% of the area of all the transverse lines. Together, they have 62815 × 10⁻⁹ per cm and steradian.", "The line at 188 cm⁻¹ is 98% as strong as the strongest, so a small error could make them change places.", "In the vibration at 206 cm⁻¹, with the largest move of an atom taken as 0.1 Å, the first-order changes of length include +0.05 to +0.09 Å for Si–Se (2.26 to 2.41 Å long, and changing most at 2.38) and −0.12 to +0.11 Å for Cu–Se (2.38 to 2.46 Å long, and changing most at 2.40).", "For the three strongest lines by the unsettled areas, the sites with at least 15% of the kinetic energy are: Se1 (32%), Se3 (28%) and Se2 (24%) in the A′ line at 206 cm⁻¹; Se1 (34%), Cu2 (23%), Se3 (22%) and Se2 (15%) in the A′ line at 188 cm⁻¹; Si (83%) in the A′ line at 387 cm⁻¹. An element's sites are numbered in the structure's order.", "With a least direct gap of only 0.68 eV in r²SCAN, the Raman strengths are rough, and in our test a gap of 1.2 eV gave ZnO the wrong strongest line. They grow fast as a gap narrows, so any error in the gap shows in them, and a laser of 2.33 eV that is near the real gap, or above it, gives other strengths, by resonance.", "Polar modes are given at their transverse frequencies, with only the Raman area that is scattered within about 15 cm⁻¹ of those. Their longitudinal and oblique waves scatter at other frequencies, up to 445 cm⁻¹, and are left out of the lines, the total and the shares.", "A separate calculation of its harmonic spectrum, by frozen waves, found no imaginary mode at its own wavevectors."]}, "run_times": {"this_property": ["r²SCAN DFPT Γ-point phonons, permittivity and Born charges with their ground state (12 atoms, 180 k-points, further k-points of its own for the field's response): 3.1 min on 16 vCPUs (AMD EPYC).", "r²SCAN DFPT Raman tensors and χ⁽²⁾ with their ground state (12 atoms, 4×4×4 k-mesh, 490-point k-mesh for the density and further k-points of its own for the field's response): 22 min on 16 vCPUs (AMD EPYC).", "Together these used 6.6 vCPU-hours."]}}